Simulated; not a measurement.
{"formula": "CoV2O6", "space_group": "C2/m", "property": "shifts of the vibrations at Γ with pressure", "method": {"name": "harmonic modes at Γ, from force constants by displacements in r²SCAN+U, in cells with 2% less and more volume, with the shape and atoms relaxed, in the same magnetic order", "program": "The DFT code, with our own scripts for the modes and their slopes", "known_error": "We haven't tested a magnet's slopes against measurement, but in 14 insulators without moments, half of 62 measured slopes, all under 10 cm⁻¹ per GPa, were met within 0.4."}, "notes": ["A Grüneisen parameter is −d ln ν/d ln V, and a slope is that times the frequency over the bulk modulus, both at zero pressure and 0 K.", "In our tests, two codes' Grüneisen parameters differed by up to 0.15 for lines above 170 cm⁻¹, and mostly by up to 0.4 for those from 90 to 150, and none under 90 was compared. For a line near 90 cm⁻¹ that pressure softens fast, they were −5.9 and −4.4.", "Polar modes are taken at their transverse frequencies.", "The cell's angles change too, so the axes' changes needn't add up to the volume's.", "The remaining notes are on the crystal's structure and ground state.", "In our tests on oxides, the gap in r²SCAN with a U missed measured ones by 0.5 eV on average, and was about as often too wide as too narrow.", "r²SCAN+U can choose the wrong magnetic order, or give one to a crystal that really has none."], "values": {"highest_mode_slope_cm-1_per_GPa": -11.8, "highest_mode_gruneisen_parameter": -0.4, "least_gruneisen_parameter_of_modes_from_50_cm-1": null, "modes": [{"frequency_cm-1": 146, "symmetry": "Au", "allowed_in": "infrared", "gruneisen_parameter": 0.3, "slope_cm-1_per_GPa": 1.4, "kinetic_energy_and_motion": "Co 72%, V 22%"}, {"frequency_cm-1": 155, "symmetry": "Ag", "allowed_in": "Raman", "gruneisen_parameter": null, "slope_cm-1_per_GPa": null, "kinetic_energy_and_motion": "V 55%, O 45%"}, {"frequency_cm-1": 163, "symmetry": "Bu", "allowed_in": "infrared", "gruneisen_parameter": -0.5, "slope_cm-1_per_GPa": -2.8, "kinetic_energy_and_motion": "Co 73%, O 22%"}, {"frequency_cm-1": 178, "symmetry": "Bg", "allowed_in": "Raman", "gruneisen_parameter": 0.2, "slope_cm-1_per_GPa": 1.1, "kinetic_energy_and_motion": "V 68%, O 32%"}, {"frequency_cm-1": 199, "symmetry": "Bu", "allowed_in": "infrared", "gruneisen_parameter": 0.88, "slope_cm-1_per_GPa": 5.5, "kinetic_energy_and_motion": "O 56%, Co 33%"}, {"frequency_cm-1": 210, "symmetry": "Ag", "allowed_in": "Raman", "gruneisen_parameter": 2.17, "slope_cm-1_per_GPa": 14.3, "kinetic_energy_and_motion": "O 82%, V 18%"}, {"frequency_cm-1": 272, "symmetry": "Bg", "allowed_in": "Raman", "gruneisen_parameter": 0.5, "slope_cm-1_per_GPa": 4.3, "kinetic_energy_and_motion": "O 99%"}, {"frequency_cm-1": 286, "symmetry": "Bu", "allowed_in": "infrared", "gruneisen_parameter": 0.2, "slope_cm-1_per_GPa": 1.8, "kinetic_energy_and_motion": "O 72%, Co 19%"}, {"frequency_cm-1": 289, "symmetry": "Ag", "allowed_in": "Raman", "gruneisen_parameter": 0.63, "slope_cm-1_per_GPa": 5.7, "kinetic_energy_and_motion": "O 77%, V 23%"}, {"frequency_cm-1": 310, "symmetry": "Au", "allowed_in": "infrared", "gruneisen_parameter": 0.59, "slope_cm-1_per_GPa": 5.8, "kinetic_energy_and_motion": "O 85%"}, {"frequency_cm-1": 310, "symmetry": "Bg", "allowed_in": "Raman", "gruneisen_parameter": 0.01, "slope_cm-1_per_GPa": 0.1, "kinetic_energy_and_motion": "O 73%, V 27%"}, {"frequency_cm-1": 319, "symmetry": "Au", "allowed_in": "infrared", "gruneisen_parameter": 0.31, "slope_cm-1_per_GPa": 3.1, "kinetic_energy_and_motion": "O 88%"}, {"frequency_cm-1": 338, "symmetry": "Ag", "allowed_in": "Raman", "gruneisen_parameter": 1.18, "slope_cm-1_per_GPa": 12.5, "kinetic_energy_and_motion": "O 69%, V 31%"}, {"frequency_cm-1": 365, "symmetry": "Bu", "allowed_in": "infrared", "gruneisen_parameter": -1.04, "slope_cm-1_per_GPa": -12.0, "kinetic_energy_and_motion": "O 61%, V 20%, Co 18%"}, {"frequency_cm-1": 385, "symmetry": "Bu", "allowed_in": "infrared", "gruneisen_parameter": 0.96, "slope_cm-1_per_GPa": 11.6, "kinetic_energy_and_motion": "O 87%"}, {"frequency_cm-1": 441, "symmetry": "Ag", "allowed_in": "Raman", "gruneisen_parameter": 0.51, "slope_cm-1_per_GPa": 7.1, "kinetic_energy_and_motion": "O 83%, V 17%"}, {"frequency_cm-1": 528, "symmetry": "Ag", "allowed_in": "Raman", "gruneisen_parameter": -0.29, "slope_cm-1_per_GPa": -4.8, "kinetic_energy_and_motion": "O 92%"}, {"frequency_cm-1": 537, "symmetry": "Bu", "allowed_in": "infrared", "gruneisen_parameter": -0.58, "slope_cm-1_per_GPa": -9.8, "kinetic_energy_and_motion": "O 70%, V 28%"}, {"frequency_cm-1": 537, "symmetry": "Au", "allowed_in": "infrared", "gruneisen_parameter": -0.13, "slope_cm-1_per_GPa": -2.1, "kinetic_energy_and_motion": "O 83%, V 17%; stretches V–O"}, {"frequency_cm-1": 740, "symmetry": "Bg", "allowed_in": "Raman", "gruneisen_parameter": -0.36, "slope_cm-1_per_GPa": -8.3, "kinetic_energy_and_motion": "O 96%; stretches V–O"}, {"frequency_cm-1": 812, "symmetry": "Bu", "allowed_in": "infrared", "gruneisen_parameter": -0.55, "slope_cm-1_per_GPa": -14.1, "kinetic_energy_and_motion": "O 72%, V 28%; stretches V–O"}, {"frequency_cm-1": 824, "symmetry": "Ag", "allowed_in": "Raman", "gruneisen_parameter": -0.18, "slope_cm-1_per_GPa": -4.7, "kinetic_energy_and_motion": "O 69%, V 31%; stretches V–O"}, {"frequency_cm-1": 875, "symmetry": "Bu", "allowed_in": "infrared", "gruneisen_parameter": -0.33, "slope_cm-1_per_GPa": -9.0, "kinetic_energy_and_motion": "O 85%; stretches V–O"}, {"frequency_cm-1": 931, "symmetry": "Ag", "allowed_in": "Raman", "gruneisen_parameter": -0.4, "slope_cm-1_per_GPa": -11.8, "kinetic_energy_and_motion": "O 83%, V 17%; stretches V–O"}], "bulk_modulus_GPa": 32, "percent_change_of_axes_for_1_percent_of_volume": {"a": 0.21, "b": -0.02, "c": 0.44}}, "structure": {"cell": {"a": 9.272, "b": 3.464, "c": 6.698, "beta": 110.87}, "sites": [["Co", "2a", 0, 0, 0], ["V", "4i", 0.1972, 0, 0.6608], ["O", "4i", 0.0408, 0, 0.7284], ["O", "4i", 0.3065, 0, 0.4342], ["O", "4i", 0.35, 0, 0.888]], "relaxed_in": "r²SCAN+U (U = 2.3 eV on Co and 1 eV on V)", "starting_structure": "a calculated one from the Materials Project"}, "ground_state": {"method": "r²SCAN+U", "program": "dft", "energy_above_hull_meV_per_atom": 0, "magnetic_order": "antiferromagnetic"}, "notes_on_the_results": {"notes": ["The line at 155 cm⁻¹ moves too unevenly on the two sides to have a single slope. Squeezing and stretching give Grüneisen parameters of 2.86 and 1.19. Any other figure for such a line is the mean of the two sides', and counts as no value.", "A separate calculation of its harmonic spectrum, by frozen waves, found no imaginary mode at its own wavevectors."]}, "run_times": {"this_property": ["r²SCAN+U relaxation in a fixed cell, 9 runs (18 atoms, 225 k-points, spin-polarised): from 21 s (2 steps) to 59 s (6 steps) on 16 vCPUs (AMD EPYC), summing to 6.0 min.", "r²SCAN+U finite-difference Γ-point phonons with their ground state, 3 runs (18 atoms, 90 k-points, spin-polarised): 4.9 to 10 min each on 16 vCPUs (AMD EPYC), summing to 21 min.", "Together these used 7.2 vCPU-hours."]}}